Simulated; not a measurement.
{"formula": "Pd2TiIn", "space_group": "Fm-3m", "property": "relaxed structure and ground state", "method": {"name": "vdW-DF2", "program": "VASP 6.6.1", "in_general": "The crystal is relaxed with density functional theory in VASP, a plane-wave PAW code, using vdW-DF2, a nonlocal van der Waals functional, with spin. DFT starts from a learned potential's guess (PET-MAD or PET-OMat) where that lies near the starting structure, and from the starting structure too where the guess goes far. A few collinear magnetic orders are tried wherever a moment survives, and the relaxation keeps the starting symmetry unless such an order lowers it. All this is at 0 K, for perfectly ordered crystals, without zero-point energy, spin–orbit coupling or a Hubbard U. VASP gives the energies, forces and stresses, and our own optimiser moves the atoms and the cell, with the stress corrected for the finite cutoff."}, "values": {"volume_Å3_per_atom": 18.22, "density_g_per_cm3": 8.55, "formation_energy_eV_per_atom": -0.441, "band_gap_eV": 0.0, "magnetic_order": "none"}, "structure": {"cell": {"a": 6.631}, "sites": [["Pd", "8c", 0.25, 0.25, 0.25], ["Ti", "4a", 0, 0, 0], ["In", "4b", 0.5, 0.5, 0.5]], "relaxed_in": "vdW-DF2", "starting_structure": "a calculated one from the Materials Cloud three-dimensional crystals database, as copied in the data set Massive Atomic Diversity", "before_relaxation": {"space_group": "Fm-3m", "cell": {"a": 6.359}, "sites": [["Pd", "8c", 0.25, 0.25, 0.25], ["Ti", "4a", 0, 0, 0], ["In", "4b", 0.5, 0.5, 0.5]]}}, "notes_on_the_results": {"notes": ["Relaxed Pd₂TiIn: space group Fm-3m, 4 atoms in the primitive cell, 18.22 Å³ per atom, 8.55 g/cm³", "Neighbours: Pd has 4 Ti at 2.87 Å, 4 In at 2.87 Å and 6 Pd at 3.32 Å. Ti has 8 Pd at 2.87 Å and 6 In at 3.32 Å. In has 8 Pd at 2.87 Å and 6 Ti at 3.32 Å.", "Formation energy: −0.441 eV per atom, from fcc Pd (space group Fm-3m, ferromagnetic in vdW-DF2, unlike the real metal), hcp Ti (space group P6_3/mmc) and tetragonal In (space group I4/mmm).", "Magnetism: no moments. No lower state came from starting with parallel or opposed spins.", "Band gap (vdW-DF2): none, so it is a metal. The density of states at the Fermi level, averaged over about 0.1 eV, is 1.06 per eV per atom."]}, "run_times": {"this_calculation": ["VASP, vdW-DF2 single point, 10 runs (light settings): from 31 s (4 atoms, 7×7×7 k-mesh) to 3.7 min (8 atoms, 256 k-points, spin-polarised) on 16 vCPUs, summing to 15 min.", "The learned potential PET-OMat, finite-difference Hessian to precondition DFT's relaxation, 2 runs (4 atoms): 7 to 8 s each on 4 vCPUs (Intel Xeon).", "VASP, vdW-DF2 relaxation, 2 runs (4 atoms, 3 steps): 95 s (7×7×7 k-mesh) and 2.7 min (12×12×12 k-mesh) on 16 vCPUs (AMD EPYC).", "VASP, vdW-DF2 single point with band energies (4 atoms, 9×9×9 k-mesh, bands at 68 k-points): 65 s on 16 vCPUs (AMD EPYC).", "Together these used 5.5 vCPU-hours."]}}